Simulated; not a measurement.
{"formula": "HfTi2Pd4As4", "space_group": "Pm", "property": "relaxed structure and formation energy", "method": {"name": "r²SCAN", "program": "dft", "known_error": "On compounds other than oxides and halides in our tests, it missed measured formation enthalpies by 0.06 eV per atom and volumes by 1.6% on average. Its competing phases and elements may have used any of our builds. Put on one zero, their energies agreed within 0.13 meV per atom in nine of ten, but about one magnetic run in fifty ended in another state."}, "notes": ["A learned potential took the relaxation's first steps, and DFT finished it. No distortion of lower symmetry was looked for, except any that an order of spins or orbitals brings, so the crystal may be unstable against one.", "The values with spin–orbit coupling rest on a further run, with no atom moved. All the others leave it out.", "The hull is built from a list of measured and predicted phases of these elements, in the same method. Most of those were relaxed by a learned potential and then loosely by DFT, which in a few left the potential's cell as it was.", "In our tests the cohesive energies of 22 transition metals missed by 0.4 eV per atom on average, and a compound carries its elements' errors in proportion.", "The states at the Fermi level are averaged over about 0.1 eV.", "A label such as Ti1 counts that element's sites, in the structure's order.", "Our list of phases has no other structure of this formula, so none was compared."], "values": {"formation_energy_eV_per_atom": -0.767, "energy_above_hull_meV_per_atom": 35, "cohesive_energy_eV_per_atom": 4.73, "band_gap_eV": 0.0, "states_at_fermi_level_per_eV_per_atom": 0.16, "unenhanced_sommerfeld_coefficient_mJ_per_K2_per_mol_of_atoms": 0.39, "density_g_per_cm3": 8.78, "volume_Å3_per_atom": 17.19, "magnetic_order": "none", "formation_energy_with_spin_orbit_eV_per_atom": -0.764, "band_gap_with_spin_orbit_eV": 0.0, "states_at_fermi_level_with_spin_orbit_per_eV_per_atom": 0.16, "dimensions_of_bonding": 3, "is_polar": true, "nearest_neighbours_Å": {"Pd–As": 2.43, "Ti–As": 2.63, "Hf–As": 2.64}, "neighbours": {"Hf": "5 As (1 at 2.64, 2 at 2.68 and 2 at 2.87 Å), 6 Pd at 2.96 to 3.26 Å and 2 Ti at 3.35 and 3.45 Å", "Ti1": "5 As (1 at 2.64, 2 at 2.67 and 2 at 2.79 Å), 6 Pd at 2.91 to 3.19 Å, 2 Hf at 3.35 and 3.45 Å and 2 Ti at 3.46 Å", "Ti2": "5 As (2 at 2.63, 1 at 2.66 and 2 at 2.81 Å), 6 Pd at 2.90 to 3.12 Å and 2 Ti at 3.46 Å", "Pd1 and Pd2": "4 As at 2.43 to 2.71 Å, 2 Pd at 2.76 to 2.85 Å, 3 Ti at 2.91 to 3.19 Å and 1 Hf at 2.96 to 3.26 Å [PdAs₄ tetrahedron, uneven bonds, angles 94 to 117°]", "Pd3 and Pd4": "4 As at 2.48 to 2.75 Å, 2 Pd at 2.76 to 2.85 Å, 3 Ti at 2.90 to 3.12 Å and 2 Hf at 2.97 to 3.00 Å [PdAs₄ tetrahedron, uneven bonds, angles 93 to 118°]", "As1": "4 Pd (1 at 2.46, 2 at 2.48 and 1 at 2.71 Å) and 3 Ti (2 at 2.63 and 1 at 2.64 Å)", "As2": "4 Pd (1 at 2.43, 2 at 2.55 and 1 at 2.67 Å), 1 Hf at 2.64 Å and 2 Ti at 2.81 Å", "As3": "4 Pd (1 at 2.51, 2 at 2.52 and 1 at 2.65 Å), 2 Hf at 2.68 Å and 2 Ti at 2.79 Å", "As4": "4 Pd (1 at 2.48, 2 at 2.49 and 1 at 2.75 Å), 3 Ti (1 at 2.66 and 2 at 2.67 Å) and 2 Hf at 2.87 Å"}, "shortest_distances_of_other_pairs_Å": {"Hf–Hf": 3.84}, "lowest_mixture_of_other_formulas": [{"formula": "HfPd5As", "space_group": "P4/mmm", "share_of_atoms": 0.387, "formation_energy_eV_per_atom": -0.684, "structure_is_from": "Alexandria"}, {"formula": "TiAs", "space_group": "P6_3/mmc", "share_of_atoms": 0.364, "formation_energy_eV_per_atom": -1.06, "structure_is_from": "the Materials Project"}, {"formula": "Hf3Pd4As4", "space_group": "Pm", "share_of_atoms": 0.13, "formation_energy_eV_per_atom": -0.847, "structure_is_from": "OQMD"}, {"formula": "PdAs2", "space_group": "Pa-3", "share_of_atoms": 0.119, "formation_energy_eV_per_atom": -0.345, "structure_is_from": "the Materials Project"}], "energy_above_that_mixture_meV_per_atom": 35}, "structure": {"cell": {"a": 6.491, "b": 3.841, "c": 7.583, "beta": 90.75}, "sites": [["Hf", "1a", 0, 0, 0], ["Ti", "1a", 0.4943, 0, 0.1326], ["Ti", "1b", 0.5772, 0.5, 0.506], ["Pd", "1a", 0.4081, 0, 0.7551], ["Pd", "1a", 0.8972, 0, 0.3785], ["Pd", "1b", 0.1885, 0.5, 0.2594], ["Pd", "1b", 0.6798, 0.5, 0.8796], ["As", "1a", 0.3098, 0, 0.4403], ["As", "1a", 0.812, 0, 0.6899], ["As", "1b", 0.2784, 0.5, 0.9382], ["As", "1b", 0.7697, 0.5, 0.1984]], "relaxed_in": "r²SCAN", "before_relaxation": {"source": "a calculated one from the Open Quantum Materials Database", "space_group": "Pm", "cell": {"a": 6.476, "b": 3.878, "c": 7.644, "beta": 90.84}, "sites": [["Hf", "1a", 0, 0, 0], ["Ti", "1a", 0.4944, 0, 0.1305], ["Ti", "1b", 0.5754, 0.5, 0.5026], ["Pd", "1a", 0.4048, 0, 0.752], ["Pd", "1a", 0.8951, 0, 0.3772], ["Pd", "1b", 0.1891, 0.5, 0.257], ["Pd", "1b", 0.6811, 0.5, 0.8763], ["As", "1a", 0.3077, 0, 0.4382], ["As", "1a", 0.8132, 0, 0.6883], ["As", "1b", 0.2792, 0.5, 0.9353], ["As", "1b", 0.7689, 0.5, 0.1961]]}}, "notes_on_the_results": {"notes": ["Through its 5 As, Hf shares edges with 2 Hf, 2 Ti and 6 Pd, and corners with 8 Ti and 8 Pd. Through its 5 As, Ti1 shares edges with 2 Hf, 4 Ti and 6 Pd, and corners with 4 Hf and 8 Pd. Through its 5 As, Ti2 shares edges with 4 Ti and 6 Pd, and corners with 4 Hf and 8 Pd. Through its 4 As, each Pd shares edges with 1 to 2 Hf, 3 Ti and 2 Pd, and corners with 0 to 3 Hf, 3 to 5 Ti and 8 Pd (Pd–As–Pd 97 to 129°).", "The formation energy is relative to hcp Hf, ω-Ti (lower in r²SCAN than its usual form), fcc Pd (ferromagnetic in r²SCAN, unlike the real metal; the moments lower that metal by about 10 meV per Pd atom) and black As (not its usual form).", "No lower state came from starting with parallel or opposed spins.", "It has no gap, as the valence and conduction bands overlap, by at least 0.24 eV.", "With spin–orbit coupling it has no gap, as the valence and conduction bands overlap by at least 0.25 eV. Without it there is none, as they overlap by at least 0.24 eV. The two overlaps come from different k-points, so a change in them needn't all be the coupling's."]}, "run_times": {"relaxation_and_ground_state": ["The learned potential PET-MAD, first guess at the structure, which DFT may not use (11 atoms): 15 s on 4 vCPUs (AMD EPYC).", "r²SCAN single point, 4 runs (11 atoms): from 20 s (168 k-points, light settings) to 32 s (54 k-points, spin-polarised) on 4 vCPUs, summing to 1.8 min.", "r²SCAN single point, 8 runs: from 15 s (11 atoms, 168 k-points, spin-polarised, light settings) to 40 s (22 atoms, 96 k-points, spin-polarised, light settings) on 16 vCPUs (AMD EPYC), summing to 3.5 min.", "r²SCAN relaxation (11 atoms, 210 k-points, 6 steps): 30 s on 16 vCPUs (AMD EPYC).", "r²SCAN single point with band energies, 3 runs (11 atoms, 240 k-points): from 16 s (bands at 35 k-points) to 62 s (bands at 1,110 k-points) on 16 vCPUs (AMD EPYC), summing to 1.8 min.", "r²SCAN single point with band energies (11 atoms, 240 k-points, bands at 15 k-points): 27 s on 4 vCPUs (Intel Xeon).", "r²SCAN single point with density of states (11 atoms, 96 k-points, 768-point k-mesh for the density of states): 20 s on 16 vCPUs (AMD EPYC).", "r²SCAN+SOC single point with density of states (11 atoms, 96 k-points, 768-point k-mesh for the density of states): 60 s on 16 vCPUs (AMD EPYC).", "r²SCAN+SOC single point with band energies (11 atoms, 96 k-points, bands at 16 k-points): 28 s on 16 vCPUs (AMD EPYC).", "Together these used 2.2 vCPU-hours."]}}